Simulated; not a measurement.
{"formula": "CoMnCrO4", "space_group": "Imma", "property": "effective masses", "method": {"name": "r²SCAN+U without spin–orbit coupling or phonons, as the bare bands' conductivity masses, averaged over each edge's carriers at 300 K", "program": "The DFT code and BoltzTraP2 26.3.1"}, "notes": ["A carrier's mass is the harmonic mean over directions.", "The distance to the next band is the least at one k-point, among the states within 0.1 eV of the edge.", "The moments are held in their order, which a real crystal may have lost at 300 K. Another order, even of nearly the same energy, can halve or double a heavy mass.", "These masses can depend strongly on the U, and with the same U two codes differed by a quarter in one of our tests. Real carriers in such a crystal may hop as small polarons, which are left out.", "The remaining notes are on the crystal's structure and ground state.", "In our tests on oxides, the gap in r²SCAN with a U missed measured ones by 0.5 eV on average, and was about as often too wide as too narrow.", "r²SCAN+U can choose the wrong magnetic order, or give one to a crystal that really has none."], "caution": "Some of these results are doubtful; see the notes after them.", "values": {"electron_mass_mₑ": 1.1, "electron_masses_by_direction_mₑ": {"along b": 1.0, "along c": 1.1, "along a": 1.2}, "electron_density_of_states_mass_mₑ": 1.1, "effective_density_of_conduction_states_at_300_K_per_cm3": 2.9e+19, "distance_to_the_next_conduction_band_of_its_spin_eV": 0.0, "hole_mass_mₑ": 11, "hole_masses_by_direction_mₑ": {"along a": 6.9, "along c": 14, "along b": 14}, "hole_density_of_states_mass_mₑ": 14, "effective_density_of_valence_states_at_300_K_per_cm3": 1.3e+21, "distance_to_the_next_valence_band_of_its_spin_eV": 0.0}, "structure": {"cell": {"a": 5.86, "b": 5.899, "c": 8.348}, "sites": [["Co", "4c", 0.25, 0.25, 0.25], ["Mn", "4e", 0, 0.25, 0.6244], ["Cr", "4a", 0, 0, 0], ["O", "8h", 0, 0.0333, 0.2379], ["O", "8i", 0.2253, 0.25, 0.0182]], "relaxed_in": "r²SCAN+U (U = 2.3 eV on Co, 1.7 eV on Mn and 1 eV on Cr)", "starting_structure": "a calculated one from the Materials Project"}, "ground_state": {"method": "r²SCAN+U", "program": "dft", "energy_above_hull_meV_per_atom": 75, "magnetic_order": "antiferromagnetic"}, "notes_on_the_results": {"notes": ["The magnetic cell is twice as large as the crystal's primitive cell. That folds the bands, so the next band can be the same one, brought from another wavevector.", "The remaining notes are on the crystal's structure and ground state.", "In its magnetic order, a distortion shifts atoms by up to 0.01 Å, which is averaged out in the structure that is given."], "on_the_method": {"known_error": "We have no test on magnets or on bands as narrow as its holes', whose masses depend strongly on the functional and the U, and whose real carriers often hop as small polarons."}}, "run_times": {"this_property": ["r²SCAN+U single point with band energies, 6 runs (28 atoms, 150 k-points, spin-polarised): from 50 s (bands at 12 k-points) to 3.9 min (bands at 320 k-points) on 16 vCPUs, summing to 15 min.", "BoltzTraP2, band interpolation and Boltzmann transport (28 atoms, 20 bands, 602 irreducible k-points): 35 s on 4 vCPUs (AMD EPYC).", "Together these used 4.0 vCPU-hours."]}}